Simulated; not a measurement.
{"formula": "Sc4Pt3In", "space_group": "P4/mmm", "property": "optical response and colour of a metal", "method": {"name": "r²SCAN", "program": "dft", "known_error": "In our tests on 21 metals, its reflectance near 633 nm missed the measured one by 4 percentage points in the median, but by 19 to 28 in copper, TiN and AuAl₂, and in an earlier test by 38 in VN."}, "notes": ["The spectrum is that of independent particles, without local fields or spin–orbit coupling. The free electrons' damping isn't calculated, but taken as 0.1 eV. The transitions between bands are smeared by 0.1 eV, and their lifetimes, which would smooth peaks and dips, are left out.", "A reflectance is a flat surface's at normal incidence, and the colour is that of its mirror reflection in daylight. They and ε are means over polarisations. The film is free-standing and has that mean ε, and the sunlight is AM1.5G. The sphere is far smaller than the wavelength, and a value for a range is a mean over photon energy. The dip is the lowest clear local minimum from 390 to 750 nm, and its place is only rough.", "The lowest plasmon is taken as the first energy at which ε₁ rises through zero with an ε₂ under 2, or under 5 if that zero is sharp. The strongest peak of energy loss can lie far higher. Over 8 eV ε₁ often grazes zero, so the plasmon can be many eV wide, and another zero could have counted. Its energy hasn't been tested against measurement."], "structure": {"cell": {"a": 4.7, "c": 6.783}, "sites": [["Sc", "4i", 0, 0.5, 0.2362], ["Pt", "1a", 0, 0, 0], ["Pt", "1b", 0, 0, 0.5], ["Pt", "1c", 0.5, 0.5, 0], ["In", "1d", 0.5, 0.5, 0.5]], "relaxed_in": "r²SCAN", "starting_structure": "a calculated one from the Alexandria database"}, "values": {"unscreened_plasma_energy_of_free_electrons_eV": 4.98, "least_unscreened_plasma_energy_over_polarisations_eV": 4.81, "polarisation_of_plasmon_and_onset": "none, as they are those of the mean ε", "lowest_plasmon_eV": 12.27, "interband_onset_eV": null, "reflectance_percent": {"450 nm": 27, "550 nm": 32, "633 nm": 49, "650 nm": 52}, "permittivity_at_633_nm": {"ε1": -3.2, "ε2": 6.5}, "dip_in_reflectance": {"wavelength_nm": 450, "reflectance_percent": 27}, "interband_ε2": {"0.5 eV": 74, "0.75 eV": 36, "1 eV": 22, "1.25 eV": 12, "1.5 eV": 7.7, "2 eV": 6.0, "3 eV": 6.3, "5 eV": 15}, "plasmonic_quality_−ε1/ε2_at_633_nm": 0.5, "colour_CIELAB": {"L*": 65, "a*": 12, "b*": 10, "C*": 16}, "sunlight_absorbed_by_an_opaque_piece_percent": 41, "daylight_through_a_10_nm_film_percent": 55, "width_of_hyperbolic_range_eV": 0.0, "absorption_of_a_small_sphere_in_water_um2_per_um3": {"400 to 700 nm": 24, "700 to 1350 nm": 7.6}, "mean_interband_ε2_from_800_to_2500_nm": 25}, "ground_state": {"method": "r²SCAN", "program": "dft", "energy_above_hull_meV_per_atom": 66, "magnetic_order": "none"}, "notes_on_the_results": {"notes": ["The free electrons' plasma energy is 4.98 eV (5.1 across c and 4.8 along c). The mean ε₁ first rises through zero at 2.21 eV, but with an ε₂ of 5.9 that is too damped to count as a plasmon. The lowest zero that is sharp, or has little loss, is the plasmon at 12.27 eV.", "Up to 8 eV, the mean ε₂ of the transitions between bands has a local peak of 16 at 4.8 eV. It is already over 1 at 0.3 eV, the lowest energy that is looked at, so no onset is given. A clear window, in which it stays under 1 just above the plasmon, is looked for only where the plasmon lies under 5 eV.", "At 633 nm, depending on the polarisation, it reflects 51% across c and 45% along c, a contrast of 6 points.", "Between 0.5 and 5 eV, a small sphere of it in water absorbs with its most prominent peak at 2.04 eV, where its cross-section for each volume is 35 μm² per μm³ and ε is −2.5 + 5.5i for the polarisation that absorbs most. The sphere's plasmon needs ε₁ near −3.5 and a small ε₂."]}, "run_times": {"this_property": ["r²SCAN single point with independent-particle optics (8 atoms, 392 k-points, 196-point k-mesh for the optics, 137 bands, k·p interpolation between the k-points): 77 s on 4 vCPUs (AMD EPYC)."]}}